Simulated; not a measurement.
{"formula": "CaAu2InAl", "space_group": "P4/nmm", "property": "optical response and colour of a metal", "method": {"name": "r²SCAN", "program": "dft", "known_error": "In our tests on 21 metals, its reflectance near 633 nm missed the measured one by 4 percentage points in the median, but by 19 to 28 in copper, TiN and AuAl₂, and in an earlier test by 38 in VN."}, "notes": ["The spectrum is that of independent particles, without local fields or spin–orbit coupling. The free electrons' damping isn't calculated, but taken as 0.1 eV. The transitions between bands are smeared by 0.1 eV, and their lifetimes, which would smooth peaks and dips, are left out.", "A reflectance is a flat surface's at normal incidence, and the colour is that of its mirror reflection in daylight. They and ε are means over polarisations. The film is free-standing and has that mean ε, and the sunlight is AM1.5G. The sphere is far smaller than the wavelength, and a value for a range is a mean over photon energy. The dip is the lowest clear local minimum from 390 to 750 nm, and its place is only rough.", "r²SCAN puts the filled d bands of Au too high, so any transitions from them begin too low, in a true metal by some tenths of an eV.", "The lowest plasmon is taken as the first energy at which ε₁ rises through zero with an ε₂ under 2, or under 5 if that zero is sharp. The strongest peak of energy loss can lie far higher. Over 8 eV ε₁ often grazes zero, so the plasmon can be many eV wide, and another zero could have counted. Its energy hasn't been tested against measurement."], "structure": {"origin_choice": 2, "cell": {"a": 4.46, "c": 10.952}, "sites": [["Ca", "2c", 0.25, 0.25, 0.2381], ["Au", "2a", 0.75, 0.25, 0], ["Au", "2c", 0.25, 0.25, 0.6596], ["In", "2b", 0.75, 0.25, 0.5], ["Al", "2c", 0.25, 0.25, 0.8841]], "relaxed_in": "r²SCAN", "starting_structure": "a calculated one from the Open Quantum Materials Database"}, "values": {"unscreened_plasma_energy_of_free_electrons_eV": 5.47, "least_unscreened_plasma_energy_over_polarisations_eV": 3.66, "polarisation_of_plasmon_and_onset": "across c", "lowest_plasmon_eV": 10.65, "interband_onset_eV": null, "reflectance_percent": {"450 nm": 65, "550 nm": 72, "633 nm": 72, "650 nm": 71}, "permittivity_at_633_nm": {"ε1": -15, "ε2": 19}, "dip_in_reflectance": {"wavelength_nm": 720, "reflectance_percent": 68}, "interband_ε2": {"0.5 eV": 110, "0.75 eV": 57, "1 eV": 32, "1.25 eV": 23, "1.5 eV": 19, "2 eV": 17, "3 eV": 5.1, "5 eV": 5.7}, "plasmonic_quality_−ε1/ε2_at_633_nm": 0.79, "colour_CIELAB": {"L*": 88, "a*": -4, "b*": 6, "C*": 7}, "sunlight_absorbed_by_an_opaque_piece_percent": 27, "daylight_through_a_10_nm_film_percent": 28, "width_of_hyperbolic_range_eV": 0.0, "absorption_of_a_small_sphere_in_water_um2_per_um3": {"400 to 700 nm": 26, "700 to 1350 nm": 4.1}, "mean_interband_ε2_from_800_to_2500_nm": 43}, "ground_state": {"method": "r²SCAN", "program": "dft", "energy_above_hull_meV_per_atom": 4, "magnetic_order": "none"}, "notes_on_the_results": {"notes": ["The free electrons' plasma energy is 5.47 eV (6.2 across c and 3.7 along c). The plasmon is given for light polarised across c, where the crystal conducts best. With the transitions between bands, the lowest plasmon lies at 10.65 eV, where that polarisation's ε₁ rises through zero and ε₂, with the free electrons' part, is 1.2.", "Up to 8 eV, the mean ε₂ of the transitions between bands has a local peak of 8.2 at 3.4 eV. For light polarised across c, the ε₂ of the transitions between bands is already over 1 at 0.3 eV, the lowest energy that is looked at, so no onset is given. A clear window, in which it stays under 1 just above the plasmon, is looked for only where the plasmon lies under 5 eV.", "At 633 nm, depending on the polarisation, it reflects 70% across c and 74% along c, a contrast of 3 points by the unrounded values.", "Between 0.5 and 5 eV, a small sphere of it in water absorbs with its most prominent peak at 3.00 eV, where its cross-section for each volume is 53 μm² per μm³ and ε is −4.9 + 5.4i for the polarisation that absorbs most. By 5 eV that cross-section has risen further, to 85. The sphere's plasmon needs ε₁ near −3.5 and a small ε₂.", "From 3.05 eV to 3.30 eV, ε₁ is negative for one polarisation and positive for another, and that is the widest of several such stretches. But to count as hyperbolic it has to be larger in size than ε₂ in both, and no such range is 0.05 eV wide. Within that stretch it comes nearest at 3.16 eV, where ε is −3.2 + 5.9i across c and 0.88 + 6.9i along c."]}, "run_times": {"this_property": ["r²SCAN single point with independent-particle optics (10 atoms, 294 k-points, 147-point k-mesh for the optics, 140 bands, k·p interpolation between the k-points): 85 s on 4 vCPUs (AMD EPYC)."]}}